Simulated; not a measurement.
{"formula": "RbTl(SH)2", "space_group": "I4/m", "property": "band gap", "method": {"name": "HSE06, without phonons or spin–orbit coupling, but for the values that name the coupling", "program": "dft", "known_error": "In our tests on 56 compounds of Tl, Pb or Bi, HSE06 without spin–orbit coupling missed the measured gap by 0.5 eV on average, and was usually too wide."}, "notes": ["The change that spin–orbit coupling makes to the gap is from HSE06 made self-consistent with it.", "In our tests on 16 gaps under 4 eV, HSE06 with the coupling was 0.2 eV narrower than measured on average, and it can be 1 eV narrower in an ionic crystal.", "Coordinates of k are in the reciprocal axes of the conventional cell."], "values": {"band_gap_eV": 2.79, "gap_type": "direct", "valence_top_at": "zone-boundary point k = (0, 0, 1)", "conduction_bottom_at": "zone-boundary point k = (0, 0, 1)", "least_direct_gap_eV": 2.79, "band_gap_with_spin_orbit_eV": 2.54, "least_direct_gap_with_spin_orbit_eV": 2.54}, "structure": {"cell": {"a": 7.714, "c": 8.996}, "sites": [["Rb", "4d", 0, 0.5, 0.25], ["Tl", "4e", 0, 0, 0.2062], ["H", "8h", 0.2474, 0.3929, 0], ["S", "8h", 0.2175, 0.746, 0]], "relaxed_in": "r²SCAN", "starting_structure": "a calculated one, made by putting other elements into a structure from the Materials Project or the Crystallography Open Database and relaxing it with the learned potential PET-OMat"}, "ground_state": {"method": "r²SCAN", "program": "dft", "energy_above_hull_meV_per_atom": 4, "band_gap_eV": 2.39, "band_gap_with_spin_orbit_eV": 2.13, "magnetic_order": "none"}, "run_times": {"this_property": ["HSE06 single point with band energies, 2 runs (12 atoms): 10 s (16 k-points, bands at 1 k-point) and 23 s (45 k-points, bands at 5 k-points) on 16 vCPUs (Intel Xeon).", "HSE06+SOC single point with band energies (12 atoms, 16 k-points, bands at 1 k-point): 47 s on 16 vCPUs (Intel Xeon).", "Together these used 21 vCPU-minutes."]}}